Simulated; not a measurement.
{"formula": "Cs2BaPbF6", "space_group": "Fm-3m", "property": "refractive index and optical absorption", "method": {"name": "r²SCAN by independent particles, moved to HSE06's gap, without excitons, local fields, phonons or spin–orbit coupling", "program": "dft", "known_error": "In our tests on 54 crystals with direct gaps over 1.2 eV, it missed the refractive index measured below the gap by 3% on average, while Abbe numbers were about a quarter too high, and absorption near the edge was often only half the measured."}, "notes": ["The onsets share the error of HSE06's gap. In our tests on ten halides of Tl or Pb, HSE06 without spin–orbit coupling missed the measured gap by 0.3 eV on average, either way.", "In our tests on five halides of Tl or Pb, HSE06's gap with the coupling was 0.4 to 1.0 eV narrower than the measured one.", "Coordinates of k are in the reciprocal axes of the conventional cell.", "The remaining notes are on the crystal's structure and ground state.", "Without spin–orbit coupling, the gap in r²SCAN of a halide of Tl or Pb is typically about 10% too narrow.", "With spin–orbit coupling a gap in r²SCAN is usually too narrow, so it needn't be nearer the real one than the gap without."], "caution": "Some of these results are doubtful; see the notes after them.", "values": {"refractive_index_at_long_wavelengths": 1.56, "electronic_permittivity": 2.44, "refractive_index_at_589_nm": 1.58, "abbe_number": 46, "onset_of_direct_absorption_at_1_per_μm_eV": 6.09, "onset_above_band_gap_eV": 0.32, "onset_of_direct_absorption_at_10_per_μm_eV": 6.09, "direct_absorption_at_589_nm_per_μm": 0, "efficiency_of_an_ideal_solar_cell_0.5_μm_thick_by_direct_absorption_percent": 0.0}, "structure": {"cell": {"a": 9.891}, "sites": [["Cs", "8c", 0.25, 0.25, 0.25], ["Ba", "4a", 0, 0, 0], ["Pb", "4b", 0.5, 0.5, 0.5], ["F", "24e", 0.2555, 0, 0]], "relaxed_in": "r²SCAN", "starting_structure": "a calculated one from the Alexandria database"}, "ground_state": {"method": "r²SCAN", "program": "dft", "energy_above_hull_meV_per_atom": 56, "magnetic_order": "none"}, "notes_on_the_results": {"notes": ["Every transition is moved up by 0.81 eV, which makes the least direct gap 6.09 eV, as in HSE06. The band gap in HSE06 is 5.77 eV, and without phonons nothing is absorbed between the two.", "The transition across r²SCAN's least direct gap, at a point near k = (0.44, 0, 0), is allowed: its Kane energy 2|p|²/m is 1.59 eV, as a mean over polarisations.", "Up to 13 eV, the mean ε₂, smoothed by 0.1 eV, has 6 peaks, of which the lowest in energy and the most prominent are 1.5 at 6.2 eV, 2.3 at 6.7 eV, 2.8 at 8.8 eV and 2.0 at 10.4 eV.", "Spin–orbit coupling, which is left out, narrows the least direct gap by 0.55 eV, and may move the onsets by as much."]}, "run_times": {"this_property": ["HSE06 single point with band energies (10 atoms, 3×3×3 k-mesh, bands at 5 k-points): 17 s on 16 vCPUs (Intel Xeon).", "r²SCAN single point with independent-particle optics (10 atoms, 4×4×4 k-mesh, 92 bands, k·p interpolation between the k-points): 27 s on 4 vCPUs (Intel Xeon).", "r²SCAN single point with independent-particle optics (10 atoms, 4×4×4 k-mesh, 1 k-point for the optics, 31 empty bands): 11 s on 4 vCPUs (Intel Xeon).", "Together these used 7.1 vCPU-minutes."]}}